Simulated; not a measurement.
{"formula": "RbGdO2", "space_group": "R-3m", "property": "phonon spectrum", "method": {"name": "harmonic phonons by finite displacements in r²SCAN", "program": "The DFT code for the forces and phonopy 4.13 for the interpolation, with our own scripts for the force constants and sums", "known_error": "In our tests of r²SCAN on magnetic insulators, mostly with a U, the highest optical frequency at Γ, without any longitudinal shift, was typically 1% from the measured one and at worst 35% (17 crystals), and the entropy, which lacks the spins' part, up to 22% too low (4)."}, "notes": ["The force constants are from frozen waves at 14 distinct wavevectors, on a superlattice that is at least 13 Å across.", "Its magnetic state has less symmetry than its space group, as has any distortion that comes with it, which can split modes, and where it makes two kinds of one named point, the softer is listed.", "The LO–TO splitting is from Born charges and ε∞ found by perturbation theory with PBEsol, on the crystal as relaxed in PBEsol, so the longitudinal modes and the highest frequency are less sure than the rest.", "The optical frequencies at Γ are without the shift of the longitudinal modes.", "The sums over the modes are given whether or not the crystal survives to each temperature, and leave out anharmonicity, thermal expansion and the spins' part.", "An instability between the calculated wavevectors could be missed, as could a weak one to a uniform strain.", "The Debye temperature is that of a Debye spectrum with the same mean frequency, and can lie far from the usual one, which rests on the sound waves.", "The dispersion's lines are in the reciprocal axes of the conventional cell, and run from Γ up to the wave that doubles the primitive cell. A point with * is interpolated, which is least sure for the lowest branches, and can make a real mode imaginary. At ζ = 0 the longitudinal modes have their shift for that direction. The moments make some equivalent directions unlike. Each line is only one of those, and its indices don't say which.", "Wavevectors q are in the reciprocal axes of the conventional cell.", "The remaining notes are on the crystal's structure and ground state.", "The gap in r²SCAN is typically 20 to 30% too narrow, by our tests.", "r²SCAN can choose the wrong magnetic order, or give one to a crystal that really has none."], "values": {"has_imaginary_modes": false, "highest_frequency_cm-1": 495, "optical_frequencies_at_gamma_cm-1": [68, 68, 141, 216, 216, 319, 336, 336, 463], "highest_longitudinal_frequency_at_gamma_cm-1": 473, "frequencies_at_zone_boundary_cm-1": {"q = (0, 0, 3/2)": [42, 42, 58, 58, 95, 136, 221, 221, 333, 333, 466, 470], "q = (0, 1/2, 1)": [73, 80, 100, 110, 134, 197, 269, 280, 316, 321, 345, 488], "q = (1/2, 0, 1/2)": [75, 100, 106, 109, 122, 197, 273, 310, 313, 313, 352, 477]}, "dispersion_cm-1": {"(ζ, 0, 0)": {"ζ = 0": [0, 0, 0, 68, 68, 141, 216, 319, 336, 336, 463, 473], "ζ = 3/8*": [72, 79, 104, 116, 125, 183, 261, 280, 319, 342, 354, 487], "ζ = 3/4*": [64, 70, 86, 103, 122, 150, 246, 274, 326, 336, 412, 480], "ζ = 9/8*": [53, 61, 67, 80, 88, 132, 230, 292, 317, 327, 447, 470], "ζ = 3/2": [73, 80, 100, 110, 134, 197, 269, 280, 316, 321, 345, 488]}, "(ζ, ζ, 0)": {"ζ = 0": [0, 0, 0, 68, 68, 141, 216, 319, 336, 336, 463, 473], "ζ = 1/6*": [64, 70, 102, 102, 132, 157, 265, 265, 324, 355, 378, 487], "ζ = 1/4*": [80, 91, 113, 117, 139, 186, 265, 294, 328, 341, 348, 474], "ζ = 1/3*": [90, 95, 104, 116, 174, 175, 277, 299, 307, 342, 354, 464], "ζ = 1/2": [73, 80, 100, 110, 134, 197, 269, 280, 316, 321, 345, 488]}, "(0, 0, ζ)": {"ζ = 0": [0, 0, 0, 68, 68, 169, 216, 216, 336, 336, 461, 463], "ζ = 3/8*": [14, 14, 30, 67, 67, 166, 217, 217, 335, 335, 461, 464], "ζ = 3/4*": [27, 27, 59, 64, 64, 156, 218, 218, 334, 334, 463, 467], "ζ = 9/8*": [37, 37, 60, 60, 83, 144, 220, 220, 333, 333, 465, 469], "ζ = 3/2": [42, 42, 58, 58, 95, 136, 221, 221, 333, 333, 466, 470]}}, "density_of_states": {"bin_width_cm-1": 25, "percent_of_modes": [0, 1, 8, 15, 12, 7, 2, 5, 0, 2, 8, 7, 9, 9, 5, 1, 1, 1, 3, 6]}, "mean_frequency_cm-1": 225, "mean_frequency_by_element_cm-1": {"Rb": 95, "Gd": 135, "O": 336}, "debye_temperature_of_the_mean_frequency_K": 432, "widest_gap_cm-1": 19, "branch_groups": [{"branches": 6, "range_cm-1": [0, 197], "kinetic_energy_percent": {"Rb": 50, "Gd": 47}}, {"branches": 6, "range_cm-1": [216, 495], "kinetic_energy_percent": {"O": 97}}], "zero_point_energy_meV_per_atom": 41.9, "vibrational_free_energy_meV_per_atom": {"50 K": 41, "100 K": 38, "200 K": 22, "298 K": -4, "600 K": -124, "1000 K": -341}, "vibrational_entropy_J_per_K_mol_atoms": {"50 K": 3.2, "100 K": 9.7, "200 K": 21.0, "298 K": 29.3, "600 K": 45.6, "1000 K": 58.1}, "isochoric_heat_capacity_J_per_K_mol_atoms": {"50 K": 6.3, "100 K": 12.7, "200 K": 19.5, "298 K": 22.1, "600 K": 24.2, "1000 K": 24.7}, "isochoric_specific_heat_at_298_K_J_per_g_K": 0.322, "mean_on_site_force_constant_N_per_m": {"Rb": 50, "Gd": 210, "O": 113}, "rms_displacement_along_one_axis_at_298_K_Å": {"Rb": 0.11, "Gd": 0.07, "O": 0.085}, "rms_displacement_along_one_axis_at_0_K_Å": {"Rb": 0.047, "Gd": 0.031, "O": 0.059}, "rms_displacement_by_axis_at_298_K_Å": {"Rb": {"c": 0.102, "perpendicular to c": 0.113}, "Gd": {"c": 0.08, "perpendicular to c": 0.064}, "O": {"c": 0.088, "perpendicular to c": 0.083}}}, "structure": {"cell": {"a": 3.542, "c": 19.568}, "sites": [["Rb", "3a", 0, 0, 0], ["Gd", "3b", 0, 0, 0.5], ["O", "6c", 0, 0, 0.2261]], "relaxed_in": "r²SCAN", "starting_structure": "a measured one from the Crystallography Open Database"}, "ground_state": {"method": "r²SCAN", "program": "dft", "energy_above_hull_meV_per_atom": 0, "magnetic_order": "antiferromagnetic"}, "notes_on_the_results": {"notes": ["The zone's boundary is listed only where a wave doubles the cell. The softest mode there has 88% of its kinetic energy on Gd and 12% on O, and moves the atoms mostly perpendicular to c. Gd moves furthest.", "The forces are those of its calculated antiferromagnetic order at 0 K."]}, "run_times": {"this_property": ["r²SCAN single point, 17 runs (8 atoms, 96 k-points, spin-polarised): 18 to 32 s each on 4 vCPUs (AMD EPYC), summing to 6.4 min.", "r²SCAN single point, 66 runs (spin-polarised): from 11 s (16 atoms, 48 k-points) to 31 s (32 atoms, 24 k-points) on 16 vCPUs (AMD EPYC), summing to 23 min.", "PBEsol single point, 2 runs (8 atoms, spin-polarised): 7 s (80 k-points) and 13 s (270 k-points) on 4 vCPUs (AMD EPYC).", "PBEsol relaxation (8 atoms, 80 k-points, spin-polarised, 6 steps): 12 s on 4 vCPUs (AMD EPYC).", "PBEsol single point with band energies (8 atoms, 270 k-points, bands at 143 k-points, spin-polarised): 12 s on 16 vCPUs (AMD EPYC).", "PBEsol single point with band energies (8 atoms, 270 k-points, bands at 34 k-points, spin-polarised): 16 s on 4 vCPUs (AMD EPYC).", "PBEsol DFPT permittivity and Born charges with their ground state (8 atoms, 80 k-points, further k-points of its own for the field's response, spin-polarised): 17 s on 16 vCPUs (AMD EPYC).", "phonopy, phonon spectrum and thermal properties from given force constants (4 atoms): 2 s on 4 vCPUs (AMD EPYC).", "phonopy, phonon density of states from given force constants (4 atoms): 2 s on 4 vCPUs (AMD EPYC).", "phonopy, phonon dispersion from given force constants (4 atoms): 2 s on 4 vCPUs (AMD EPYC).", "Together these used 6.7 vCPU-hours."]}}